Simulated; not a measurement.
{"formula": "NaHgCrCl6", "space_group": "P-31c", "property": "refractive index and optical absorption", "method": {"name": "r²SCAN+U+rVV10 by independent particles, moved to HSE06's gap, without excitons, local fields, phonons or spin–orbit coupling", "program": "dft", "known_error": "We have no test on magnets, and in our tests on 54 other crystals with direct gaps over 1.2 eV, it missed the refractive index measured below the gap by 3% on average."}, "notes": ["In a magnet one shift for all transitions is crude, and those within an ion's own shell, which colour many such crystals, are missing. If p, d or f levels of Hg form a band edge, spin–orbit coupling mixes them, which can brighten a weak or forbidden transition, though not one that parity forbids.", "The onsets share the error of HSE06's gap. In our tests on 44 magnetic insulators of 3d metals, HSE06 missed the measured gap, mostly an edge of absorption, by 0.7 eV on average, and was usually too wide.", "The remaining notes are on the crystal's structure and ground state.", "In our tests on five chlorides and bromides, the gap in r²SCAN with a U was up to 1.5 eV too narrow.", "r²SCAN+U+rVV10 can choose the wrong magnetic order, or give one to a crystal that really has none."], "caution": "Some of these results are doubtful; see the notes after them.", "structure": {"cell": {"a": 6.5, "c": 11.697}, "sites": [["Na", "2b", 0, 0, 0], ["Hg", "2c", "1/3", "2/3", 0.25], ["Cr", "2d", "2/3", "1/3", 0.25], ["Cl", "12i", 0.0363, 0.3749, 0.6318]], "relaxed_in": "r²SCAN+U+rVV10 (U = 1 eV on Cr)", "starting_structure": "a calculated one from the Alexandria database"}, "values": {"refractive_index_at_long_wavelengths": 1.9, "electronic_permittivity": 3.62, "refractive_index_at_589_nm": 1.96, "refractive_index_at_589_nm_by_polarisation": {"across c": 1.98, "along c": 1.91}, "birefringence_at_long_wavelengths": 0.057, "birefringence_at_589_nm": 0.065, "abbe_number": 22, "onset_of_direct_absorption_at_1_per_μm_eV": 3.93, "onset_above_band_gap_eV": 0.09, "onset_of_direct_absorption_at_10_per_μm_eV": 4.58, "direct_absorption_at_589_nm_per_μm": 0, "efficiency_of_an_ideal_solar_cell_0.5_μm_thick_by_direct_absorption_percent": 0.1}, "ground_state": {"method": "r²SCAN+U+rVV10", "program": "dft", "energy_above_hull_meV_per_atom": 26, "magnetic_order": "antiferromagnetic"}, "notes_on_the_results": {"notes": ["Every transition is moved up by 1.11 eV, which makes the least direct gap 3.87 eV, as in HSE06. The band gap in HSE06 is 3.84 eV, and without phonons nothing is absorbed between the two.", "The transition across r²SCAN+U+rVV10's least direct gap is forbidden or nearly so: its Kane energy 2|p|²/m is under 0.01 eV. The first transition at that point whose mean Kane energy is 1 eV or more lies 1.39 eV higher.", "The polarisations' onsets lie close together: their spread, from where one reaches 1 per μm to where all do, is 0.01 eV.", "Up to 11 eV, the mean ε₂, smoothed by 0.1 eV, has peaks of 5.4 at 6.1 eV, 2.5 at 7.7 eV and 3.2 at 9.4 eV.", "The order of its spins splits polarisations that the given structure makes alike, so the spread of the onsets is unsure, and the birefringence may owe something to that order."]}, "run_times": {"this_property": ["HSE06 single point with band energies (36 atoms, 8 k-points, bands at 7 k-points, spin-polarised): 2.5 min on 32 vCPUs (Intel Xeon).", "r²SCAN+U+rVV10 single point with independent-particle optics (36 atoms, 72 k-points, 347 bands, k·p interpolation between the k-points, spin-polarised): 6.8 min on 16 vCPUs (Intel Xeon).", "r²SCAN+U+rVV10 single point with independent-particle optics (36 atoms, 72 k-points, 1 k-point for the optics, 90 empty bands, spin-polarised): 61 s on 16 vCPUs (AMD EPYC).", "Together these used 3.4 vCPU-hours."]}}